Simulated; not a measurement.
{"formula": "Ca4TiN4", "space_group": "P-1", "property": "electronic permittivity and Born charges", "method": {"name": "HSE06 perturbation theory, with the ions held, on the structure from r²SCAN", "program": "dft", "known_error": "In our tests of HSE06 on 19 crystals without moments, the electronic permittivity was typically 2% from the measured one, and at worst 35% too low."}, "notes": ["Those differ slightly, which adds to the error of any difference between the runs, and can by itself fail a check.", "The indices and the reflectance, at normal incidence, hold well below the gap and above the vibrations, and the polarisability is by Clausius and Mossotti's relation. A single permittivity is a mean over directions, and the single index and the reflectance follow from the mean electronic permittivity. The principal indices are listed lowest first, and the birefringence is their spread.", "Tensors have x along a and y in the plane of a and b, and a Born tensor is that of the atom at its site's listed position, with a row for each direction of the field. An element's sites are numbered in the structure's order.", "The structure's stability wasn't tested in HSE06.", "The remaining notes are on the crystal's structure and ground state.", "The gap in r²SCAN is typically 20 to 30% too narrow, by our tests."], "caution": "Some of these results are doubtful; see the notes after them.", "values": {"electronic_permittivity": 5.26, "refractive_index": 2.29, "principal_refractive_indices": [2.263, 2.289, 2.328], "birefringence": 0.066, "reflectance_below_the_gap": 0.154, "electronic_polarisability_Å3_per_formula_unit": 19.8, "electronic_permittivity_tensor": [[5.4, -0.08, 0], [-0.08, 5.15, 0], [0, 0, 5.24]], "born_charges_e": [{"site": "Ca1", "mean": 2.31, "tensor": [[2.31, -0.27, -0.05], [-0.13, 2.35, 0.02], [-0.19, -0.15, 2.26]]}, {"site": "Ca2", "mean": 2.23, "tensor": [[2.58, 0.09, 0.11], [0.03, 1.73, -0.21], [0.04, -0.18, 2.39]]}, {"site": "Ca3", "mean": 2.25, "tensor": [[2.31, -0.02, -0.05], [-0.15, 2.3, 0.01], [0.15, 0.2, 2.16]]}, {"site": "Ca4", "mean": 2.32, "tensor": [[2.03, 0.02, 0], [0.09, 2.69, 0.27], [-0.08, 0.2, 2.24]]}, {"site": "Ti", "mean": 2.82, "tensor": [[3.05, -0.13, 0.4], [-0.15, 2.67, 0.08], [0.43, 0.03, 2.75]]}, {"site": "N1", "mean": -3.0, "tensor": [[-2.93, 0.78, 0.64], [0.68, -3.01, -0.84], [0.5, -0.66, -3.05]]}, {"site": "N2", "mean": -3.01, "tensor": [[-3.27, -0.11, -0.94], [-0.22, -2.35, -0.28], [-1.07, -0.38, -3.42]]}, {"site": "N3", "mean": -2.93, "tensor": [[-3.61, -0.85, 0.37], [-0.8, -2.68, 0.13], [0.51, 0.32, -2.51]]}, {"site": "N4", "mean": -3.0, "tensor": [[-2.46, 0.5, -0.48], [0.64, -3.69, 0.81], [-0.29, 0.63, -2.84]]}]}, "structure": {"cell": {"a": 5.972, "b": 6.009, "c": 8.957, "alpha": 71.69, "beta": 79.55, "gamma": 67.97}, "sites": [["Ca", "2i", 0.2287, 0.4204, 0.3231], ["Ca", "2i", 0.2358, 0.9543, 0.1063], ["Ca", "2i", 0.2611, 0.7703, 0.5189], ["Ca", "2i", 0.2706, 0.5191, 0.9274], ["Ti", "2i", 0.284, 0.1523, 0.7435], ["N", "2i", 0.0294, 0.2916, 0.8898], ["N", "2i", 0.1186, 0.1674, 0.5718], ["N", "2i", 0.482, 0.3649, 0.696], ["N", "2i", 0.487, 0.824, 0.8639]], "relaxed_in": "r²SCAN", "starting_structure": "a measured one from the Crystallography Open Database"}, "ground_state": {"method": "r²SCAN", "program": "dft", "energy_above_hull_meV_per_atom": 0, "magnetic_order": "none"}, "notes_on_the_results": {"notes": ["The field's k-mesh was a little too coarse. So HSE06's response is corrected by two thirds of the change that r²SCAN shows from that mesh to a converged one, since HSE06's electronic permittivity changed by about that share in our tests. Uncorrected, the mean electronic permittivity is 5.22."]}, "run_times": {"this_property": ["HSE06 single point (18 atoms, 18 k-points): 35 s on 16 vCPUs (AMD EPYC).", "HSE06 DFPT permittivity and Born charges with their ground state (18 atoms, 18 k-points): 12 min on 16 vCPUs (AMD EPYC).", "r²SCAN DFPT permittivity and Born charges with their ground state (18 atoms, 18 k-points): 45 s on 16 vCPUs (AMD EPYC).", "r²SCAN DFPT permittivity and Born charges with their ground state (18 atoms, 60 k-points, further k-points of its own for the field's response): 24 s on 16 vCPUs (AMD EPYC).", "Together these used 3.7 vCPU-hours."]}}